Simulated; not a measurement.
{"formula": "Pt4CuZn5", "space_group": "P4/mmm", "property": "Bader charges", "method": {"name": "r²SCAN, with Bader's analysis of the density", "program": "our DFT code", "known_error": "In our tests on over 100 crystals, our DFT code's and VASP's mean charges of an element differed by 0.01 e in the median, and by about 0.3 e at most, in perchlorates, where our DFT code's match a calculation with all the electrons."}, "notes": ["Sites are numbered by element in the order of the structure's list, and are given only where an element's atoms differ by 0.05 e or more.", "A Bader charge is not an oxidation state: in a salt it's usually smaller, and in an alloy it also counts how the atoms share the space.", "Our own script averages the atoms' charges, and gives any maximum of the density on a bond between two like atoms of a non-metal or metalloid to those atoms.", "Electrons between the atoms, as in an electride, count as an atom's unless the density has a maximum there.", "The values leave out spin–orbit coupling."], "structure": {"cell": {"a": 2.862, "c": 16.896}, "sites": [["Pt", "2g", 0, 0, 0.1925], ["Pt", "2g", 0, 0, 0.3975], ["Cu", "1a", 0, 0, 0], ["Zn", "1d", 0.5, 0.5, 0.5], ["Zn", "2h", 0.5, 0.5, 0.0922], ["Zn", "2h", 0.5, 0.5, 0.2956]], "relaxed_in": "r²SCAN", "starting_structure": "a calculated one from the Alexandria database"}, "values": {"mean_charges_e": {"Pt": -0.68, "Cu": -0.15, "Zn": 0.58}, "charges_of_unlike_sites_e": {"Zn1": 0.67, "Zn2": 0.44, "Zn3": 0.67}, "mean_basin_volumes_Å3": {"Pt": 18.2, "Cu": 12.9, "Zn": 10.5}}, "ground_state": {"method": "r²SCAN", "program": "our DFT code", "energy_above_hull_meV_per_atom": 26, "magnetic_order": "none"}, "run_times": {"this_property": ["Our DFT code, r²SCAN single point with Bader charges (10 atoms, 576 k-points): 26 s on 4 vCPUs (AMD EPYC)."]}}